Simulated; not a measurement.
{"title": "A matched pair for the selective deposition of Mo: MoOF₄, with SiMe₃(NMe₂) as the inhibitor, on W(110) and on Si₃N₄", "precursor": "MoOF₄ [tetrafluorooxomolybdenum]", "inhibitor": "SiMe₃(NMe₂) [(dimethylamino)trimethylsilane]", "co-reactant": "H₂ [hydrogen]", "series": ["Selective deposition: each precursor, after SiMe₃(NMe₂) [(dimethylamino)trimethylsilane], on two surfaces. The first is bare W(110), and the second is amorphous Si₃N₄ with 4.3 NH₂ and 4.3 NH per nm²", "Selective deposition: MoOF₄ [tetrafluorooxomolybdenum], after each inhibitor, on two surfaces. The first is bare W(110), and the second is amorphous Si₃N₄ with 4.3 NH₂ and 4.3 NH per nm²"], "method": "Plane-wave PAW DFT, on periodic slabs. Learned potentials quenched any glass and proposed the poses and paths, and r²SCAN+rVV10 refined the lowest, so it gives the structures, bond lengths and charges. The other functionals' energies are single points on those structures, with hybrids only where the slab has a gap. A lower pose or path may exist, and only a few sorts of first reaction were searched. On a layer those were up to three sorts at what is left of the surface, and one attack on the inhibitor.", "known_errors": "Such calculations failed our test of whether they predict a measured selectivity. A kinetic rule, which we fixed beforehand, turned their energies into a call of growth on one surface, on the other, or with no selectivity. It was right for 22 of 50 published cases (44%), where always saying “no selectivity” is right for 25. Of the 25 selective cases it got 6 and had 3 backwards, and it called 9 of the other 25 selective. Where all the functionals agreed it was right for 19 of 38. On 24 further cases it got 11, as does that same guess. This tests the slabs, the energies and that rule together, and says nothing of any one energy's accuracy. The simpler comparisons of rates that are given here weren't tested themselves, and neither they nor the methods' agreement should be read as a forecast of whether or where a film grows. Each surface is one small, ideal patch, which is taken to stay as it is. A rate is that of the most reactive site that was found, however scarce, so a face with few such sites can seem as reactive as one with many. Steps, grain boundaries, dirt, later reactions, the precursor's decomposition in the gas and the growth of nuclei are left out, so a ratio of first steps' rates isn't a film's selectivity. This method's transition states missed our check against measurements: r²SCAN+rVV10 put 18 of 19, mostly of small molecules on silicon and metals, lower against the gas than experiments do, and was off by 0.38 eV on average (76% of their mean size, or 3.7 decades in a rate at 250 °C), and rev-vdW-DF2 by 0.30 eV (59%). A second check judged r²SCAN+rVV10's mean errors by pass marks that we fixed beforehand. Its measurements are mostly of small molecules, and its desorptions mostly of weakly bound ones, near 200 K. The 55 free-energy barriers to desorption from metals were 22% off, mostly too high, which passes, but is no better than guessing one value for all (rev-vdW-DF2 was 30% off, mostly too low, and misses). Without Au and Ag r²SCAN+rVV10's error is 32%, which would miss. The 31 on bare oxides and graphite were 18% off, which passes (rev-vdW-DF2 was 29% off, and misses). The 20 prefactors of desorption were 1.5 decades off, mostly too high, which only just passes, but is no better than guessing one value for all. The 16 free-energy barriers to a first reaction on metals were 26% off, mostly too low, which misses (rev-vdW-DF2 was 26% off, mostly too low, and misses). The 14 free-energy barriers to a layer's decomposition on metals were 51% off, mostly too high, which misses, and is no better than guessing one value for all (rev-vdW-DF2 was 50% off, and misses). The worst was four times too high, in a perfect layer that left its fragments no free site, and 3 more layers gave no value. The 10 chances that a precursor reacts at a collision were 4.2 decades off, too high in 8, which misses, and is no better than guessing one value for all (rev-vdW-DF2 was 4.0 decades off, too high in 8, and misses). About half of those references are our estimates from the dose that saturates a face, whereas the calculation is for its best site. The 12 chances that H₂ or CH₄ reacts at a collision with a metal were 1.6 decades off, too high in 12, which passes (rev-vdW-DF2 was 1.0 decades off, too high in 10, and passes). The 43 full layers' densities were 27% off, which misses. On metals the outcome was right for 42 of 43 molecules that react on heating, and 18 of 27 that leave whole, which misses. Another 5 of its slowest cases hadn't ended. No rate was checked for a precursor of Mo, Ru or Hf, on a native oxide, or for any precursor on a layer. The Si₃N₄ slab isn't in its lowest form. The values here count from the slab as it was prepared, unless they say otherwise.", "definitions": "Energies are electronic ones, in eV, with no zero-point term. A binding energy, a top and a reaction energy count from the surface and the molecule apart, and are negative where they lie lower. A reaction's top is its highest saddle, or what stands in for one, and its products may lie higher still. Its barrier is that top above the whole molecule's bound state, as it's given. No barrier was searched between that state and the gas or a path's start, so the desorption barrier is taken as the binding's size. A reaction's values are those of the site where its path was followed, and its product may lie lower at another. A table of the fastest reaction's rates takes each method's own fastest at each temperature. But on a layer each reaction's way in from the gas was followed too, and gives the top where it's the harder step. A layer's loss counts from the intact layer, with any co-reactant apart. It's that of one of the better-held molecules, so a weaker one may go sooner, and the last ones later. A method that has no value for it is given r²SCAN+rVV10's in the fates. Those and the uptakes are a freshly dosed layer's, before any co-reactant. A star marks what is bound to the surface, and ·H a molecule or ligand that has taken up a hydrogen.", "rates": {"about": "Rates are by transition-state theory, from each named method's energies on r²SCAN+rVV10's structures, with a value for each temperature. The spread is the range of the methods' logarithms. rev-vdW-DF2 and optB88-vdW are close kin, so their agreement shows little. Gases are ideal, with their translation, rigid rotation, symmetry number and spin. Calculated vibrations are r²SCAN+rVV10's harmonic ones, of the whole molecule and of the surface's light atoms that it engages. A small imaginary one counts as real, and any under 50 cm⁻¹ is raised to that. Vibrations from the clean face are r²SCAN+rVV10's harmonic ones for the same sort of state without the inhibitor, so they leave out any entropy that crowding takes. Estimated vibrations come from a rule of ours, which turns a gas's rigid motions into soft vibrations and is fitted to calculated ones, so their prefactors are only typical ones. On 919 calculated states, most of them outside that fit, it misses the free energy's thermal part by 12% on average (about 13-fold in a rate at 280 °C), and by far more with bulky ligands, so it's shifted to match a like calculated state where there is one. Every site is taken to cover 0.2 nm², to match the calculated one, to ignore its neighbours and to trap each molecule that strikes it while it's empty. Desorption follows from that by detailed balance. “At once” marks a constant over kT/h, about 10¹³ s⁻¹, where this theory fails and no spread is given. A reaction's rate is how fast an unreacted site is converted for good, if that were its only reaction. A product can fall back until its by-product leaves, or until a further step uses it up, which is assumed to take a second. Only the time that a site spends unreacted is counted, so a rate can exceed that step's. A reaction with no barrier, whose product lies below the bound molecule, is taken straight from the gas, with no wait as that molecule, so its rate is an upper limit. A layer's group that leaves as a molecule counts as lost only once it's in the gas. An H atom that splits off an arriving molecule on a metal is assumed not to return. The rate includes the wait for a molecule, so it can't exceed the collisions, and methods that all reach that limit may still differ on the barrier. Tunnelling, other conformers and a weakly bound molecule's free gliding are left out, so the spread isn't the whole error. These are single steps on an ideal face, and not rates of growth.", "celsius": [250, 400, 550], "pressures_Pa": {"precursor": 10, "inhibitor": 100, "co-reactant": 100}}, "surfaces": {"W(110)": {"is": "bare W(110)", "work_function_eV": {"r²SCAN+rVV10": 4.99}}, "Si₃N₄": {"is": "amorphous Si₃N₄ with 4.3 NH₂ and 4.3 NH per nm²", "note": "This is one patch of 1.2 nm² of one glass, whose sites differ from each other and from other patches'. Its top has tetrahedra that share an edge, which may be unusually reactive.", "slab's_band_edges_from_the_vacuum_eV": {"r²SCAN+rVV10": {"highest_filled": -4.53, "lowest_empty": -0.76}, "HSE06-D3(BJ)": {"highest_filled": -5.15, "lowest_empty": -0.75}}}}, "precursor_on_the_clean_surfaces": {"W(110)": {"cell": "1.13 nm², 64 atoms before the gas, 3×3 k-points and 570 eV", "doubts": ["Some of these results are doubtful; see the notes after them."], "whole_molecule": {"held_by": "4 bonds between its Mo and the face's W, 3 bonds between its F and the face's W and 1 bond between its O and the face's W", "shortest_distances_Å": {"its Mo to the face's W": 2.69, "its F to the face's W": 2.0, "its O to the face's W": 2.01}, "its_most_stretched_bond": "Mo–F, by 22%", "bader_charge_of_the_bound_molecule_e": -1.71, "binding_energy_eV": {"r²SCAN+rVV10": -4.13, "rev-vdW-DF2": -3.56, "optB88-vdW": -3.6, "spread": "0.57 eV (14%)"}, "vibrations": "calculated", "desorption": {"log10_prefactor_per_second_at_400_C": 17.4, "log10_rate_constant_per_second": {"r²SCAN+rVV10": [-21.2, -12.6, -7.1], "rev-vdW-DF2": [-15.8, -8.3, -3.7], "optB88-vdW": [-16.2, -8.7, -3.9], "spread": [5.4, 4.3, 3.4]}}}, "fastest_reaction_by_r²SCAN+rVV10_at_400_C": {"equation": "MoOF₄ → MoF₄* + O*", "doubts": ["Some of these results are doubtful; see the notes after them."], "sort": "scission of its Mo–O bond", "lengths_at_its_top_Å": {"Mo–O, parting": 2.35}, "bader_charge_of_the_gas's_atoms_at_its_end_e": -2.38, "barrier_eV": "Its top lies below the bound state that is given.", "top_eV": {"r²SCAN+rVV10": -4.27, "rev-vdW-DF2": -3.59, "optB88-vdW": -3.64, "spread": "0.68 eV (16%)"}, "reaction_energy_eV": {"r²SCAN+rVV10": -5.11, "rev-vdW-DF2": -4.41, "optB88-vdW": -4.43, "spread": "0.70 eV (14%)"}, "vibrations": "calculated", "notes_on_the_results": {"doubts": ["One of its bonds parts where no saddle was located, so its saddle is that of another stage."]}}, "log10_rate_of_the_fastest_reaction_per_site_per_second": {"r²SCAN+rVV10": [4.2, 4.2, 4.1], "rev-vdW-DF2": [4.2, 4.2, 4.1], "optB88-vdW": [4.2, 4.2, 4.1], "spread": [0.0, 0.0, 0.0]}, "other_reactions": [{"equation": "MoOF₄ → MoOF₃* + F*", "doubts": ["Some of these results are doubtful; see the notes after them."], "r²SCAN+rVV10": {"reaction_energy_eV": -4.86}, "notes_on_the_results": {"doubts": ["Another proposed path, which might be lower, came to nothing in DFT.", "A path with a saddle 0.25 eV lower was passed over, for its poorer product or its other stages."]}}], "notes_on_the_results": {"doubts": ["The bound molecule has a bond far longer than in the gas (Mo–F, by 22%), so it's only loosely called whole.", "One of its paths starts from a minimum at about -4.4 eV in r²SCAN+rVV10, which lies below the bound molecule but wasn't counted as whole. A molecule that settles there is held more firmly, and may face higher barriers, than is given."]}}, "Si₃N₄": {"cell": "1.16 nm², 105 atoms before the gas, 1×1 k-points and 570 eV", "doubts": ["Some of these results are doubtful; see the notes after them."], "whole_molecule": {"held_by": "1 bond between its Mo and the face's N and 1 hydrogen bond between its F and the face's H", "shortest_distances_Å": {"its Mo to the face's N": 2.41, "its F to the face's H": 2.14}, "bader_charge_of_the_bound_molecule_e": -0.18, "binding_energy_eV": {"r²SCAN+rVV10": -1.54, "rev-vdW-DF2": -1.34, "optB88-vdW": -1.53, "HSE06-D3(BJ)": -1.61, "spread": "0.27 eV (18%)"}, "vibrations": "calculated", "desorption": {"log10_prefactor_per_second_at_400_C": 16.9, "log10_rate_constant_per_second": {"r²SCAN+rVV10": [3.4, 6.4, 8.3], "rev-vdW-DF2": [5.3, 7.9, 9.5], "optB88-vdW": [3.5, 6.5, 8.4], "HSE06-D3(BJ)": [2.7, 5.9, 7.9], "spread": [2.6, 2.0, 1.6]}}}, "fastest_reaction_by_r²SCAN+rVV10_at_400_C": {"equation": "N–H* + MoOF₄ → N–MoOF₃* + HF", "sort": "exchange of its F with the face's N–H", "lengths_at_its_top_Å": {"N–H, parting": 4.7, "Mo–F, parting": 4.32, "Mo–N, forming": 1.88}, "barrier_eV": {"r²SCAN+rVV10": 0.87, "rev-vdW-DF2": 0.75, "optB88-vdW": 0.79, "HSE06-D3(BJ)": 0.76, "spread": "0.12 eV (14%)"}, "top_eV": {"r²SCAN+rVV10": -0.67, "rev-vdW-DF2": -0.59, "optB88-vdW": -0.74, "HSE06-D3(BJ)": -0.85, "spread": "0.26 eV (39%)"}, "reaction_energy_with_the_by_product_in_the_gas_eV": {"r²SCAN+rVV10": -0.35, "rev-vdW-DF2": -0.32, "optB88-vdW": -0.43, "HSE06-D3(BJ)": -0.65, "spread": "0.33 eV (94%)"}, "the_same_with_the_product_settled_to_a_lower_form_which_the_rates_do_not_use_eV": {"r²SCAN+rVV10": -0.56, "rev-vdW-DF2": -0.5, "optB88-vdW": -0.59, "HSE06-D3(BJ)": -0.81, "spread": "0.31 eV (55%)"}, "desorption_barrier_of_the_by_product_eV": {"r²SCAN+rVV10": 0.57, "rev-vdW-DF2": 0.54, "optB88-vdW": 0.57, "HSE06-D3(BJ)": 0.54, "spread": "0.03 eV (5%)"}, "vibrations": "calculated and estimated", "log10_prefactor_per_second_at_400_C": 14.2}, "log10_rate_of_the_fastest_reaction_per_site_per_second": {"r²SCAN+rVV10": [4.2, 4.1, 4.0], "rev-vdW-DF2": [4.2, 4.1, 3.9], "optB88-vdW": [4.2, 4.2, 4.1], "HSE06-D3(BJ)": [4.2, 4.2, 4.1], "spread": [0.0, 0.1, 0.2]}, "other_reactions": [{"equation": "MoOF₄ → MoOF₃* + F*, opening one of the face's Si–N bonds", "r²SCAN+rVV10": {"reaction_energy_eV": -1.67}, "notes_on_the_results": {"doubts": ["At 400 °C its product mostly falls back."]}}, {"equation": "MoOF₄ → MoOF₃* + F*", "r²SCAN+rVV10": {"top_eV": -0.46, "reaction_energy_eV": -2.1}, "notes_on_the_results": {"doubts": ["Bonds other than its own changed too, and the energies include that."]}}, {"equation": "N–H* + MoOF₄ → N–MoF₄(OH)*", "doubts": ["Some of these results are doubtful; see the notes after them."], "r²SCAN+rVV10": {"top_eV": -0.23, "reaction_energy_eV": -0.33}, "notes_on_the_results": {"doubts": ["At 400 °C its product mostly falls back.", "Its saddle is very loose, or another motion's."]}}], "notes_on_the_results": {"doubts": ["In r²SCAN+rVV10 the bound molecule closes the slab's gap, so part of an electron has probably moved between them, and the binding may depend more than usual on the cell and the functional."]}}}, "inhibitor_on_the_clean_surfaces": {"W(110)": {"cell": "1.13 nm², 64 atoms before the gas, 3×3 k-points and 510 eV", "whole_molecule": {"held_by": "1 bond between its N and the face's W", "shortest_distances_Å": {"its N to the face's W": 2.41}, "its_most_stretched_bond": "Si–N, by 6%", "bader_charge_of_the_bound_molecule_e": -0.08, "binding_energy_eV": {"r²SCAN+rVV10": -1.38, "rev-vdW-DF2": -1.11, "optB88-vdW": -1.14, "spread": "0.27 eV (20%)"}, "vibrations": "calculated", "desorption": {"log10_prefactor_per_second_at_400_C": 18.8, "log10_rate_constant_per_second": {"r²SCAN+rVV10": [6.2, 9.0, 10.8], "rev-vdW-DF2": [8.8, 11.1, 12.5], "optB88-vdW": [8.6, 10.9, 12.3], "spread": [2.6, 2.1, 1.7]}}}, "fastest_reaction_by_r²SCAN+rVV10_at_400_C": {"equation": "SiMe₃(NMe₂) → C₅H₁₄NSi* + H*, by C–H scission", "doubts": ["Some of these results are doubtful; see the notes after them."], "sort": "scission of one of its C–H bonds", "lengths_at_its_top_Å": {"C–H, parting": 1.39}, "bader_charge_of_the_gas's_atoms_at_its_end_e": -1.13, "barrier_eV": {"r²SCAN+rVV10": 0.32, "rev-vdW-DF2": 0.34, "optB88-vdW": 0.43, "spread": "0.11 eV (34%)"}, "top_eV": {"r²SCAN+rVV10": -1.06, "rev-vdW-DF2": -0.76, "optB88-vdW": -0.7, "spread": "0.36 eV (34%)"}, "reaction_energy_eV": {"r²SCAN+rVV10": -2.61, "rev-vdW-DF2": -2.16, "optB88-vdW": -2.03, "spread": "0.58 eV (22%)"}, "vibrations": "calculated", "log10_prefactor_per_second_at_400_C": 12.1, "notes_on_the_results": {"doubts": ["By r²SCAN+rVV10 at 400 °C its H could return within a second, so its rate holds only if that H is carried off.", "Its reaction energy is that of a lower form of the product, to which no way was calculated."]}}, "log10_rate_of_the_fastest_reaction_per_site_per_second": {"r²SCAN+rVV10": [5.3, 5.3, 4.9], "rev-vdW-DF2": [5.3, 4.4, 3.4], "optB88-vdW": [5.2, 4.0, 3.0], "spread": [0.1, 1.3, 1.9]}, "other_reactions": [{"equation": "SiMe₃(NMe₂) → SiMe₃* + NMe₂*", "doubts": ["Some of these results are doubtful; see the notes after them."], "r²SCAN+rVV10": {"reaction_energy_eV": -2.57}, "notes_on_the_results": {"doubts": ["No path was found.", "On its path the molecule comes near its periodic image, so the values include that contact."]}}]}, "Si₃N₄": {"cell": "1.16 nm², 105 atoms before the gas, 1×1 k-points and 510 eV", "whole_molecule": {"held_by": "1 hydrogen bond between its N and the face's H", "shortest_distances_Å": {"its N to the face's H": 2.12}, "bader_charge_of_the_bound_molecule_e": 0.01, "binding_energy_eV": {"r²SCAN+rVV10": -0.71, "rev-vdW-DF2": -0.63, "optB88-vdW": -0.85, "HSE06-D3(BJ)": -0.76, "ωB97M-V": -0.79, "spread": "0.22 eV (31%)"}, "vibrations": "calculated", "desorption": {"log10_rate_constant_per_second": {"r²SCAN+rVV10": [12.0, "at once", "at once"], "rev-vdW-DF2": [12.8, "at once", "at once"], "optB88-vdW": [10.7, 12.2, 13.1], "HSE06-D3(BJ)": [11.5, 12.9, "at once"], "ωB97M-V": [11.3, 12.7, "at once"], "spread": [2.1, null, null]}}}, "fastest_reaction_by_r²SCAN+rVV10_at_400_C": {"equation": "N–H* + SiMe₃(NMe₂) → N–SiMe₃* + HNMe₂", "sort": "exchange of its NMe₂ with the face's N–H", "lengths_at_its_top_Å": {"N–H, parting": 1.58, "H–N, forming": 1.1, "Si–N, forming": 2.41}, "barrier_eV": {"r²SCAN+rVV10": 1.38, "rev-vdW-DF2": 1.32, "optB88-vdW": 1.37, "HSE06-D3(BJ)": 1.37, "ωB97M-V": 1.45, "spread": "0.13 eV (9%)"}, "top_eV": {"r²SCAN+rVV10": 0.67, "rev-vdW-DF2": 0.69, "optB88-vdW": 0.52, "HSE06-D3(BJ)": 0.61, "ωB97M-V": 0.66, "spread": "0.17 eV (25%)"}, "reaction_energy_with_the_by_product_in_the_gas_eV": {"r²SCAN+rVV10": -0.42, "rev-vdW-DF2": -0.34, "optB88-vdW": -0.43, "HSE06-D3(BJ)": -0.54, "ωB97M-V": -0.44, "spread": "0.20 eV (48%)"}, "desorption_barrier_of_the_by_product_eV": {"r²SCAN+rVV10": 0.5, "rev-vdW-DF2": 0.45, "optB88-vdW": 0.59, "HSE06-D3(BJ)": 0.53, "ωB97M-V": 0.55, "spread": "0.14 eV (28%)"}, "vibrations": "calculated", "log10_prefactor_per_second_at_400_C": 11.4}, "log10_rate_of_the_fastest_reaction_per_site_per_second": {"r²SCAN+rVV10": [-8.2, -6.6, -5.6], "rev-vdW-DF2": [-8.4, -6.8, -5.7], "optB88-vdW": [-6.8, -5.5, -4.7], "HSE06-D3(BJ)": [-7.7, -6.2, -5.3], "ωB97M-V": [-8.1, -6.6, -5.6], "spread": [1.6, 1.3, 1.0]}}}, "inhibitor_layers": {"W(110)": {"form": "a layer of SiC₅H₁₄N from SiMe₃(NMe₂), held by C–W and N–W bonds (SiMe₃(NMe₂) → SiC₅H₁₄N* + ½ H₂)", "molecules_in_the_cell": 3, "molecules_per_nm2": 2.0, "height_Å": 5.4, "bonds_to_the_face": {"Si–W": {"for_each_molecule": 0.3, "mean_Å": 3.18}, "C–W": {"for_each_molecule": 2.3, "mean_Å": 2.36}, "N–W": {"for_each_molecule": 1.0, "mean_Å": 2.4}}, "share_of_the_face_hidden_from_above": 0.84, "widest_opening_from_above_Å": 1.4, "widest_opening_with_one_missing_Å": 7.0, "energy_of_adding_the_first_eV": {"r²SCAN+rVV10": -1.63, "rev-vdW-DF2": -1.39, "optB88-vdW": -1.34, "spread": "0.29 eV (18%)"}, "loss_by_heat": {"equation": "C₅H₁₄NSi* → CH₂* + C₄H₁₂NSi*", "doubts": ["Only the scission of one of each molecule's Si–C bonds was searched. Its other bonds may part far sooner.", "Some of these results are doubtful; see the notes after them."], "top_eV": {"r²SCAN+rVV10": 0.15, "rev-vdW-DF2": 0.16, "optB88-vdW": 0.23, "spread": "0.08 eV (53%)"}, "reaction_energy_eV": {"r²SCAN+rVV10": -0.3, "rev-vdW-DF2": -0.24, "optB88-vdW": -0.12, "spread": "0.18 eV (60%)"}, "vibrations": "calculated and estimated", "log10_rate_of_crossing_its_top_per_molecule_per_second": {"r²SCAN+rVV10": [11.0, 11.4, 11.6], "rev-vdW-DF2": [10.9, 11.2, 11.5], "optB88-vdW": [10.2, 10.7, 11.1], "spread": [0.8, 0.7, 0.5]}, "notes_on_the_results": {"doubts": ["By r²SCAN+rVV10 at 400 °C its product mostly falls back, so its rate of crossing is an upper limit on its decomposing by this path.", "In C₅H₁₄NSi* → CH₂* + C₄H₁₂NSi* nothing was followed to the gas. Its products lie where the path ended, which may be far above their lowest places. So the molecule may decompose nearly as fast as it crosses that top."]}}, "loss_by_H₂": {"equation": "C₅H₁₄NSi* + H₂ → SiMe₃(NMe₂) + H*", "doubts": ["Some of these results are doubtful; see the notes after them."], "top_eV": {"r²SCAN+rVV10": 0.24, "rev-vdW-DF2": 0.26, "optB88-vdW": 0.22, "spread": "0.04 eV (17%)"}, "reaction_energy_with_the_by_product_in_the_gas_eV": {"r²SCAN+rVV10": 0.5, "rev-vdW-DF2": 0.46, "optB88-vdW": 0.57, "spread": "0.11 eV (22%)"}, "vibrations": "calculated", "log10_rate_per_molecule_per_second": {"r²SCAN+rVV10": [-1.5, 1.7, 2.7], "rev-vdW-DF2": [-0.5, 2.0, 2.6], "optB88-vdW": [-0.6, 2.2, 2.9], "spread": [1.0, 0.5, 0.3]}, "notes_on_the_results": {"doubts": ["Its path passes through a minimum at -1.58 eV in r²SCAN+rVV10, and its rate includes the wait there, with another state's vibrations standing in for that minimum's.", "Its saddle is very loose, or another motion's.", "The layer is crowded, in that its weakest molecule gains 0.3 eV less than a lone one in r²SCAN+rVV10. Any one molecule's loss can relieve that, so a fast loss may only thin the layer."]}}}, "Si₃N₄": {"no_layer": "No layer was built, since by r²SCAN+rVV10 the whole molecule leaves within a second even at 100 °C, and no reaction that was found would leave a lasting product within an hour at 1 kPa and up to 400 °C."}}, "precursor_on_a_full_layer": {"W(110)": {"note": "These take the layer as given, though r²SCAN+rVV10 doesn't show it to stay at 250 or 400 or 550 °C.", "cell": "1.48 nm², with 147 atoms in the slab and its layer, 2×2 k-points and a cutoff of 570 eV", "whole_molecule": {"held_by": "bonding of its O to the face's W", "shortest_distances_Å": {"its O to the face's W": 2.07}, "height_of_its_Mo_above_the_undisturbed_layer's_highest_heavy_atom_Å": -0.9, "bader_charge_of_the_bound_molecule_e": -1.17, "binding_energy_eV": {"r²SCAN+rVV10": -2.01, "rev-vdW-DF2": -1.43, "optB88-vdW": -1.66, "spread": "0.58 eV (29%)"}, "vibrations": "estimated", "desorption": {"log10_prefactor_per_second_at_400_C": 18.5, "log10_rate_constant_per_second": {"r²SCAN+rVV10": [-0.4, 3.9, 6.5], "rev-vdW-DF2": [5.3, 8.2, 10.1], "optB88-vdW": [3.1, 6.5, 8.7], "spread": [5.7, 4.3, 3.6]}}}, "reactions": "No further reaction was searched, since in the learned potential the precursor reacts freely with the face itself. The products of scission of its Mo–O bond didn't keep their bonds as DFT relaxed them."}}, "precursor_on_a_layer_with_one_molecule_missing": {"W(110)": {"note": "These take the layer as given, though r²SCAN+rVV10 doesn't show it to stay at 250 or 400 or 550 °C.", "cell": "1.48 nm², with 126 atoms in the slab and its layer, 2×2 k-points and a cutoff of 570 eV", "not_searched": ["No further reaction was searched, since in the learned potential the precursor reacts freely with the face itself."], "whole_molecule": {"held_by": "bonding of its Mo to the face's W, bonding of its O to the face's W and bonding of its F to the face's W", "shortest_distances_Å": {"its O to the face's W": 1.98, "its Mo to the face's W": 2.65}, "height_of_its_Mo_above_the_undisturbed_layer's_highest_heavy_atom_Å": -2.8, "bader_charge_of_the_bound_molecule_e": -2.01, "binding_energy_eV": {"r²SCAN+rVV10": -4.7, "rev-vdW-DF2": -4.09, "optB88-vdW": -4.22, "spread": "0.61 eV (13%)"}, "vibrations": "estimated", "desorption": {"log10_prefactor_per_second_at_400_C": 18.5, "log10_rate_constant_per_second": {"r²SCAN+rVV10": [-26.3, -16.3, -9.9], "rev-vdW-DF2": [-20.4, -11.7, -6.2], "optB88-vdW": [-21.6, -12.6, -7.0], "spread": [5.9, 4.6, 3.7]}}}, "fastest_reaction_by_r²SCAN+rVV10_at_400_C": {"equation": "MoOF₄ → its products* (Mo–F parted)", "doubts": ["Some of these results are doubtful; see the notes after them."], "sort": "the reaction of a pose as DFT relaxed it", "reaction_energy_eV": {"r²SCAN+rVV10": -4.96, "rev-vdW-DF2": -4.28, "optB88-vdW": -4.42, "spread": "0.68 eV (14%)"}, "vibrations": "estimated", "notes_on_the_results": {"doubts": ["No barrier was found on the path to its product, so its rate is an upper limit.", "That nothing hinders its way from the gas is the learned potential's finding alone."]}}, "log10_rate_of_the_fastest_reaction_per_site_per_second": {"r²SCAN+rVV10": [4.2, 4.2, 4.1], "rev-vdW-DF2": [4.2, 4.2, 4.1], "optB88-vdW": [4.2, 4.2, 4.1], "spread": [0.0, 0.0, 0.0]}}}, "comparison": {"about": "These are calculated steps on ideal slabs, and no forecast of whether or where a film grows, even where the methods agree. A rule that we built on such steps called 22 of 50 published cases of selective deposition rightly (44%), where always saying “no selectivity” gets 25. What follows comes from the same states as the rates above. The precursor's uptake is how often an empty site gains it for at least a second. Where the bound molecule stays that long, every collision is assumed to count, less any that a calculated saddle before that state turns back. Otherwise it's the collisions times the chance of its likeliest reaction that leaves its central atom there. It has a range where a product can fall back or carry that atom off, or where the whole molecule, if it ignored its neighbours, would fill most sites but leaves within a second, as the further step that uses that state up takes a second or no time. Where r²SCAN+rVV10 has a by-product leave within that second, its calculated exit is the further step, and gives no range. By our own criterion the inhibitor stays where a lone molecule takes the layer's form within 100 s at 100 Pa, and then can't return to the gas within a second. A form that loses an H to a metal, or an acidic one to a bare metallic nitride's N or a metal's adsorbed O (whose hop to the metal is assumed), stays instead unless it's over 0.2 eV uphill in free energy, with that H adsorbed or gone as H₂ at 0.1 Pa, and always where we lack the H's energy. The layer is then taken to be complete, unless heat removes one of its molecules, or takes one over the top of a scission on a metal (other than a β hydrogen's), within a second, which may only thin it, and the precursor then has no rate. Nor has it where a form that wouldn't last crosses such a top, or loses one of two fragments other than H, sooner than it returns to the gas. Otherwise, where no form stays the surface is taken to be clean, though a few molecules may still break there, and where only another form does, whose layer wasn't calculated, the precursor has no rate. A layer is full by our own cut-off on what a further molecule gains, and a missing molecule's site is as it was before the inhibitor came. Further bonds, cross-links and reactions of a molecule's leftover ligands are left out, and only a few sorts of loss were searched. A form that has given off a by-product is assumed not to return, though on a hydroxylated oxide it might, by taking a neighbouring OH's proton.", "the_inhibitor's_fate": {"W(110)": {"note": "These leave out a possible way of decomposing, which wasn't searched.", "r²SCAN+rVV10": ["thins or decomposes", "thins or decomposes", "thins or decomposes"], "rev-vdW-DF2": ["thins or decomposes", "thins or decomposes", "thins or decomposes"], "optB88-vdW": ["thins or decomposes", "thins or decomposes", "thins or decomposes"]}, "Si₃N₄": {"r²SCAN+rVV10": ["reacts too slowly to stay", "reacts too slowly to stay", "reacts too slowly to stay"], "rev-vdW-DF2": ["reacts too slowly to stay", "reacts too slowly to stay", "reacts too slowly to stay"], "optB88-vdW": ["reacts too slowly to stay", "reacts too slowly to stay", "reacts too slowly to stay"], "HSE06-D3(BJ)": ["reacts too slowly to stay", "reacts too slowly to stay", "reacts too slowly to stay"], "ωB97M-V": ["reacts too slowly to stay", "reacts too slowly to stay", "reacts too slowly to stay"]}}, "log10_of_the_precursor's_uptake_on_W(110)_over_that_on_Si₃N₄": {"without the inhibitor": {"r²SCAN+rVV10": [0.0, 0.0, 0.1], "rev-vdW-DF2": [0.0, 0.1, 0.2], "optB88-vdW": [0.0, 0.0, 0.0], "spread": [0.0, 0.1, 0.2]}}, "at_400_C": {"the inhibitor": "By r²SCAN+rVV10, on W(110) the inhibitor thins or decomposes, and on Si₃N₄ it reacts too slowly to stay. On W(110) the layer's form lasts only if the H that it loses is carried off. On W(110) heat breaks up a better-held molecule of the layer in very roughly 10^-11 s (C₅H₁₄NSi* → CH₂* + C₄H₁₂NSi*, -0.3 eV), though its fragments may rejoin. What that leaves can differ from the calculated gap. On W(110) H₂ removes a better-held molecule of the layer in very roughly 10^-2 s (C₅H₁₄NSi* + H₂ → SiMe₃(NMe₂) + H*, +0.5 eV), which may only thin it, as it's crowded. What that leaves can differ from the calculated gap.", "without the inhibitor": "By r²SCAN+rVV10, on W(110) the precursor binds by 4.1 eV and stays, and is assumed to be taken up at every collision, which is an upper limit, as any barrier on its way in is left out. On W(110) its bound state already has a bond far longer than in the gas, and so is partly reacted. On Si₃N₄ the precursor is taken up by reacting (N–H* + MoOF₄ → N–MoOF₃* + HF), at about 10^4 s⁻¹. Its calculated uptake is within tenfold on the two by all 3 methods. It's over 1 s⁻¹ on both by all 3 methods."}}, "run_times": {"about": "Measured hours of all the calculations that this pair draws on, most of which other records share. A card is a GPU.", "programs": ["dft", "dft", "PET-MAD-S 1.6.0", "simple-dftd3 1.7"], "r²SCAN+rVV10": {"core_hours": 1458.64}, "rev-vdW-DF2": {"core_hours": 177.97}, "optB88-vdW": {"core_hours": 162.95}, "HSE06-D3(BJ)": {"core_hours": 7.02, "card_hours": 0.08}, "ωB97M-V": {"core_hours": 0.1, "card_hours": 0.06}, "searches, and other runs": {"core_hours": 417.98, "card_hours": 0.2}}}